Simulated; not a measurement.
{"material": "amorphous SiO₂/largely crystalline HfO₂ with an oxide layer of 50% Be and 50% Zr", "family": "dipole layers between amorphous silica and largely crystalline hafnia", "design": {"dopant": "Zr", "codopant": "Be", "share": 50}, "added_cations_1e14_per_cm2": {"Be": 3.63, "Zr": 3.63}, "method": "Learned potentials made this structure. NEP89 quenched the two films, and PET-MAD relaxed them, and then, with every mass set to 25 u, melted the middle of the stack at 5000 K, held it at 3200 K for 4.5 ps, cooled it to 1400 K in 9 ps and then to 100 K, and relaxed it. r²SCAN at 500 eV (PAW, Γ point, dipole correction) then relaxed it for up to 12 steps, towards 0.12 eV/Å. Atoms tagged 0 stayed where the potentials put them, and those tagged 2 moved as one body. The undoped stacks' and crystalline oxides' values were calculated beforehand in the DFT code, with the same PAW files. A threshold shift is the vacuum step of a blank, which is the same stack with a layer of HfO₂, less this stack's.", "check_against_measurements": "This method missed its check: for six elements, differences between mean shifts were 0.32 V off, where 0.25 was allowed and predicting no change gives 0.44. That supports a large change's direction, and not its size. The other quantities are unchecked. No measured shift was compared for Be. No measured shift was compared for Zr.", "limits": "There is no silicon channel, gate metal or fixed charge, and the layer was put at the interface by hand. The potentials have no explicit long-range electrostatics. PET-MAD's energies favour large dipoles more than r²SCAN's do, so it probably exaggerates differences between layers. The slab's free faces can set its gap. The melt's height is fixed by an assumed volume for each oxide, which the added thickness mostly repeats.", "note": "This is one small glass. Its step scatters from glass to glass by 0.6 to 1.2 V, depending on the layer, so only the mean of many is a prediction. A state's shares are as the DFT code divides it among the atoms, and another division would give other shares.", "zero_of_the_shifts": "The blank only adds HfO₂ to HfO₂, which should shift nothing, yet its vacuum step lies 0.26 ± 0.05 V from that of the stack with no layer, for an unknown cause. So the zero of these shifts is unsure by about that much, and those from the blank were mostly more negative than the measured ones.", "threshold_shift_of_all_cells_V": {"mean": 0.034, "standard_error": 0.067, "cells": 128, "mean_from_the_stack_with_no_layer": 0.299}, "r2SCAN": {"vacuum_step_hafnia_less_silica_eV": -0.931, "slab_gap_eV": 4.347, "highest_filled_state_shares": {"O": 0.95, "Si": 0.0, "Hf": 0.05, "Zr": 0.0, "Be": 0.0}, "lowest_empty_state_shares": {"O": 0.37, "Si": 0.0, "Hf": 0.31, "Zr": 0.31, "Be": 0.01}, "threshold_shift_V": -0.662, "largest_force_left_eV_per_angstrom": 0.092, "dopants": {"Be": {"effective_coordination_number": 3.4, "oxygen_bond_angstrom": 1.59, "share_of_its_oxygens_on_Si": 0.25, "share_of_its_oxygens_on_Hf": 0.67}, "Zr": {"effective_coordination_number": 4.31, "oxygen_bond_angstrom": 2.009, "share_of_its_oxygens_on_Si": 0.27, "share_of_its_oxygens_on_Hf": 0.53}}, "Si_O_Si_bridges": 45, "oxygens_on_one_Si": 6, "O_O_bonds": 0}, "structure_from_the_learned_potentials": {"cell_angstrom": [10.5, 10.5, 28.0], "elements": "O O O Si O O Si O O Si Si Si O O Si Si O Si O Si O Si Si Si O O Si O Si O O O Si Si O O Si O O Si O O Si O O O O O O O O O O Si O Si Si O O Si O O O O O O O O Si O O O O O O O Hf Hf Hf Hf Hf Hf O Hf O Hf O O O O Hf O Hf O O O Hf O O Hf O O O O O O Hf Hf O O O O Hf Hf O O O O O O O O O O Hf O O O O O Hf Hf Hf Hf O Hf O Hf O O O O O Hf Zr O O Zr Be O Be O O O Zr Be O O O O Be O O Zr", "tags": "10010000100000111011110111110010001010000100001011110011000110000111010121122221211111121222112222112211111121212121211121222121221122221212122111111111111111111111", "positions_angstrom": [[2.696, 1.549, 15.312], [1.394, 6.51, 7.29], [8.62, 4.161, 5.033], [0.708, 6.507, 10.879], [8.257, 10.079, 8.573], [5.277, 7.773, 5.505], [3.845, 8.242, 6.073], [9.301, 0.424, 6.471], [5.044, 8.394, 9.956], [4.896, 7.31, 8.784], [1.675, 0.043, 8.659], [8.517, 4.153, 8.161], [9.757, 8.275, 7.204], [2.667, 0.768, 7.622], [8.558, 10.001, 10.163], [6.699, 1.595, 10.691], [5.949, 2.43, 11.842], [6.628, 7.547, 6.359], [4.505, 5.966, 9.57], [0.794, 0.186, 11.189], [4.114, 4.312, 11.573], [5.979, 9.234, 10.94], [4.367, 3.67, 6.076], [4.383, 8.054, 13.109], [10.1, 9.773, 10.509], [10.287, 5.26, 11.312], [8.737, 4.758, 11.266], [0.73, 7.594, 12.081], [2.022, 5.938, 5.908], [6.277, 7.185, 7.926], [7.571, 8.884, 10.813], [3.202, 4.806, 5.941], [3.911, 0.792, 6.611], [8.727, 9.536, 7.122], [6.61, 2.426, 9.298], [3.847, 7.892, 7.677], [1.312, 8.641, 13.172], [3.892, 2.138, 5.653], [4.679, 3.568, 7.665], [0.535, 7.675, 8.011], [0.061, 2.708, 6.202], [5.799, 0.256, 10.479], [7.195, 4.681, 5.704], [7.486, 8.92, 6.291], [1.434, 8.998, 8.255], [0.747, 5.16, 5.191], [0.745, 8.357, 14.636], [3.81, 9.864, 5.83], [0.135, 7.102, 9.481], [4.137, 2.309, 9.92], [4.301, 6.693, 12.234], [3.497, 2.105, 12.725], [7.202, 4.192, 7.241], [10.064, 4.243, 5.853], [8.585, 3.291, 11.925], [3.776, 5.751, 11.013], [5.148, 2.332, 8.594], [7.341, 6.294, 5.642], [0.371, 0.977, 8.458], [4.339, 2.717, 11.523], [2.084, 0.036, 10.226], [2.702, 7.331, 5.318], [9.688, 4.899, 7.304], [8.979, 2.593, 8.278], [5.714, 4.137, 5.226], [2.22, 5.984, 10.706], [8.198, 7.001, 17.168], [8.311, 4.765, 9.672], [9.943, 1.676, 7.326], [8.847, 9.575, 17.113], [5.21, 1.019, 7.607], [0.878, 10.138, 12.711], [9.955, 0.926, 22.967], [1.265, 10.127, 17.388], [0.632, 2.419, 16.971], [1.206, 3.32, 20.951], [2.958, 4.737, 21.432], [1.206, 2.074, 22.539], [8.212, 7.319, 22.542], [9.846, 5.811, 17.633], [6.458, 4.738, 21.432], [8.152, 3.052, 18.873], [6.391, 2.006, 19.073], [8.247, 8.346, 18.806], [2.599, 6.538, 15.825], [3.023, 0.702, 17.016], [9.914, 7.244, 19.136], [8.217, 8.568, 20.959], [8.326, 7.71, 14.24], [1.208, 5.847, 21.152], [9.959, 9.983, 21.445], [1.209, 8.569, 20.959], [1.253, 3.342, 18.862], [1.318, 4.891, 17.426], [9.962, 8.615, 22.921], [2.957, 8.617, 22.915], [8.207, 2.072, 22.537], [2.956, 3.37, 22.907], [10.01, 5.25, 15.46], [6.55, 5.774, 17.642], [9.956, 3.368, 22.912], [4.707, 0.599, 21.148], [9.967, 9.809, 19.315], [6.461, 9.655, 15.846], [6.482, 9.75, 19.066], [2.833, 7.185, 18.547], [4.553, 8.284, 18.762], [1.086, 3.785, 15.535], [4.709, 5.851, 21.144], [9.978, 4.535, 19.274], [6.455, 3.368, 22.903], [2.994, 4.361, 19.38], [2.955, 9.985, 21.441], [6.395, 0.56, 17.538], [2.962, 6.174, 22.96], [6.394, 4.496, 19.275], [8.209, 0.595, 21.153], [8.172, 1.562, 17.309], [8.2, 4.471, 17.438], [4.775, 4.61, 17.188], [2.957, 0.929, 22.963], [0.762, 7.372, 17.113], [1.205, 0.597, 21.154], [4.705, 3.325, 20.948], [6.457, 9.986, 21.44], [4.352, 9.577, 17.088], [6.459, 6.175, 22.959], [6.473, 7.228, 19.091], [8.213, 3.32, 20.951], [8.21, 5.848, 21.148], [10.033, 0.705, 17.738], [4.635, 3.198, 18.751], [4.706, 2.075, 22.533], [4.71, 7.321, 22.538], [9.958, 6.173, 22.964], [9.959, 4.735, 21.436], [8.746, 0.45, 14.046], [1.209, 7.32, 22.543], [2.815, 2.001, 18.564], [6.46, 8.617, 22.912], [2.987, 9.615, 19.344], [4.708, 8.573, 20.956], [6.455, 0.928, 22.961], [1.214, 8.566, 18.819], [9.574, 1.878, 12.848], [6.494, 5.459, 15.296], [4.821, 7.69, 14.618], [8.307, 9.417, 15.152], [3.199, 2.462, 14.171], [7.962, 5.644, 12.404], [1.356, 7.495, 15.69], [0.368, 1.699, 11.382], [5.151, 7.207, 16.959], [8.181, 0.933, 10.938], [8.241, 5.821, 14.375], [2.124, 6.348, 17.379], [3.038, 4.04, 14.79], [5.495, 9.035, 12.466], [9.971, 2.016, 19.209], [4.859, 1.74, 17.139], [5.21, 8.551, 15.984], [2.923, 8.704, 13.14], [0.134, 2.913, 14.105], [4.351, 5.617, 15.464]]}, "structure_after_r2SCAN": {"cell_angstrom": [10.5, 10.5, 28.0], "elements": "O O O Si O O Si O O Si Si Si O O Si Si O Si O Si O Si Si Si O O Si O Si O O O Si Si O O Si O O Si O O Si O O O O O O O O O O Si O Si Si O O Si O O O O O O O O Si O O O O O O O Hf Hf Hf Hf Hf Hf O Hf O Hf O O O O Hf O Hf O O O Hf O O Hf O O O O O O Hf Hf O O O O Hf Hf O O O O O O O O O O Hf O O O O O Hf Hf Hf Hf O Hf O Hf O O O O O Hf Zr O O Zr Be O Be O O O Zr Be O O O O Be O O Zr", "tags": "10010000100000111011110111110010001010000100001011110011000110000111010121122221211111121222112222112211111121212121211121222121221122221212122111111111111111111111", "positions_angstrom": [[2.249, 1.894, 15.163], [1.394, 6.51, 7.29], [8.62, 4.161, 5.033], [0.637, 6.483, 10.862], [8.257, 10.079, 8.573], [5.277, 7.773, 5.505], [3.845, 8.242, 6.073], [9.301, 0.424, 6.471], [5.051, 8.381, 9.959], [4.896, 7.31, 8.784], [1.675, 0.043, 8.659], [8.517, 4.153, 8.161], [9.757, 8.275, 7.204], [2.667, 0.768, 7.622], [8.56, 9.999, 10.154], [6.681, 1.606, 10.706], [5.85, 2.358, 11.862], [6.628, 7.547, 6.359], [4.451, 5.968, 9.543], [0.765, 0.285, 11.145], [4.058, 4.254, 11.487], [6.013, 9.221, 10.911], [4.367, 3.67, 6.076], [4.261, 8.085, 12.9], [10.108, 9.819, 10.464], [10.231, 5.213, 11.264], [8.654, 4.798, 11.19], [0.548, 7.603, 12.024], [2.022, 5.938, 5.908], [6.277, 7.185, 7.926], [7.596, 8.858, 10.792], [3.202, 4.806, 5.941], [3.911, 0.792, 6.611], [8.727, 9.536, 7.122], [6.591, 2.454, 9.327], [3.847, 7.892, 7.677], [1.293, 8.691, 12.967], [3.892, 2.138, 5.653], [4.679, 3.568, 7.665], [0.535, 7.675, 8.011], [0.061, 2.708, 6.202], [5.821, 0.239, 10.456], [7.195, 4.681, 5.704], [7.486, 8.92, 6.291], [1.434, 8.998, 8.255], [0.747, 5.16, 5.191], [0.978, 8.45, 14.485], [3.81, 9.864, 5.83], [0.105, 7.076, 9.452], [4.104, 2.244, 9.874], [4.311, 6.609, 12.221], [3.352, 2.048, 12.623], [7.202, 4.192, 7.241], [10.064, 4.243, 5.853], [8.38, 3.302, 11.726], [3.73, 5.712, 10.98], [5.148, 2.332, 8.594], [7.341, 6.294, 5.642], [0.371, 0.977, 8.458], [4.261, 2.658, 11.47], [2.075, 0.091, 10.221], [2.702, 7.331, 5.318], [9.688, 4.899, 7.304], [8.979, 2.593, 8.278], [5.714, 4.137, 5.226], [2.169, 5.997, 10.751], [7.887, 7.118, 16.924], [8.258, 4.855, 9.601], [9.943, 1.676, 7.326], [8.406, 9.722, 16.858], [5.21, 1.019, 7.607], [0.812, 10.212, 12.652], [9.598, 1.05, 22.706], [0.886, 10.249, 17.136], [0.267, 2.506, 16.757], [0.849, 3.443, 20.69], [2.601, 4.86, 21.171], [0.849, 2.198, 22.277], [7.855, 7.442, 22.281], [9.542, 5.922, 17.393], [6.101, 4.861, 21.17], [7.804, 3.188, 18.613], [6.036, 2.123, 18.823], [7.906, 8.456, 18.558], [2.362, 6.449, 15.736], [2.634, 0.819, 16.8], [9.581, 7.367, 18.882], [7.86, 8.692, 20.698], [8.217, 7.859, 14.088], [0.85, 5.971, 20.89], [9.602, 10.106, 21.184], [0.852, 8.692, 20.697], [0.887, 3.41, 18.633], [1.008, 4.936, 17.226], [9.605, 8.739, 22.66], [2.6, 8.741, 22.654], [7.85, 2.195, 22.276], [2.598, 3.493, 22.646], [9.771, 5.4, 15.288], [6.23, 5.913, 17.411], [9.599, 3.491, 22.651], [4.35, 0.722, 20.887], [9.606, 9.919, 19.045], [6.012, 9.816, 15.589], [6.099, 9.863, 18.79], [2.518, 7.269, 18.395], [4.212, 8.403, 18.527], [0.94, 3.829, 15.351], [4.352, 5.975, 20.882], [9.624, 4.635, 19.02], [6.098, 3.492, 22.641], [2.652, 4.461, 19.114], [2.598, 10.109, 21.18], [6.056, 0.71, 17.303], [2.605, 6.298, 22.699], [6.048, 4.607, 19.018], [7.852, 0.719, 20.891], [7.808, 1.719, 17.055], [7.869, 4.598, 17.178], [4.497, 4.7, 16.915], [2.6, 1.052, 22.702], [0.512, 7.433, 16.905], [0.848, 0.72, 20.892], [4.348, 3.448, 20.687], [6.1, 10.11, 21.179], [3.886, 9.66, 16.82], [6.102, 6.298, 22.698], [6.168, 7.333, 18.884], [7.856, 3.443, 20.689], [7.853, 5.972, 20.887], [9.654, 0.822, 17.484], [4.29, 3.322, 18.491], [4.349, 2.198, 22.271], [4.353, 7.445, 22.277], [9.601, 6.296, 22.703], [9.602, 4.858, 21.175], [8.547, 0.588, 13.928], [0.852, 7.443, 22.282], [2.465, 2.088, 18.347], [6.103, 8.74, 22.651], [2.63, 9.75, 19.078], [4.351, 8.697, 20.695], [6.098, 1.052, 22.7], [0.876, 8.677, 18.562], [9.428, 1.967, 12.725], [6.23, 5.656, 15.074], [4.379, 7.836, 14.473], [7.856, 9.562, 14.918], [2.959, 2.611, 13.972], [7.884, 5.706, 12.29], [1.235, 7.485, 15.546], [0.308, 1.791, 11.321], [4.846, 7.356, 16.765], [8.158, 0.917, 10.936], [8.055, 5.958, 14.264], [1.87, 6.35, 17.265], [2.863, 4.168, 14.439], [5.531, 8.982, 12.436], [9.6, 2.109, 18.975], [4.482, 1.832, 16.89], [4.783, 8.697, 15.798], [2.858, 8.746, 12.528], [-0.148, 3.164, 13.914], [4.118, 5.696, 15.172]]}, "run_times": ["melt and quench of 2 cells with the learned potential PET-MAD, 64 runs (164 atoms): 2,131 to 5,766 s each on 4 vCPUs (AMD EPYC, Intel Xeon).", "r²SCAN relaxation, 128 runs (164 atoms): 101 to 643 s each on 16 vCPUs (AMD EPYC, Intel Xeon).", "HSE06 single point, 4 runs (164 atoms): 531 to 794 s each on 16 vCPUs (AMD EPYC, Intel Xeon)."]}